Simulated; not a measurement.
{"formula": "LiRuF6", "space_group": "R-3", "property": "band gap", "method": {"name": "HSE06, without phonons or spin–orbit coupling", "program": "dft", "known_error": "In our one test on a magnet of a 4d or 5d metal HSE06's gap was about 2 eV wider than the measured one, and in 44 magnetic insulators of 3d metals it missed by 0.7 eV on average."}, "notes": ["Whether the gap is direct is judged in the zone of the magnetic cell, which is twice as large as the crystal's primitive cell and folds its bands.", "Excitations within a partly filled d shell can absorb light far below this gap.", "The remaining notes are on the crystal's structure and ground state.", "r²SCAN can choose the wrong magnetic order, or give one to a crystal that really has none."], "caution": "The crystal's structure or ground state is in some doubt; see the notes after the results.", "structure": {"cell": {"a": 5.026, "c": 13.505}, "sites": [["Li", "3a", 0, 0, 0], ["Ru", "3b", 0, 0, 0.5], ["F", "18f", 0.0141, 0.3831, 0.2467]], "relaxed_in": "r²SCAN", "starting_structure": "a calculated one from the Materials Project"}, "values": {"band_gap_eV": 3.63, "gap_type": "indirect", "least_direct_gap_eV": 3.71}, "ground_state": {"method": "r²SCAN", "program": "dft", "energy_above_hull_meV_per_atom": 0, "band_gap_eV": 2.0, "magnetic_order": "antiferromagnetic"}, "notes_on_the_results": {"notes": ["The remaining notes are on the crystal's structure and ground state.", "The ground state leaves out spin–orbit coupling, which is strong on Ru, and can change or remove the moments, and with them the order and any gap."]}, "run_times": {"this_property": ["HSE06 single point (16 atoms, 32 k-points, spin-polarised): 18 s on 16 vCPUs (AMD EPYC)."]}}